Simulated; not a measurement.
{"defect": "a vacancy of O", "place": "4.4 Å into the amorphous Al₂O₃ from interface 1, monolayer MoS₂ under amorphous Al₂O₃", "stack": "amorphous Al₂O₃ on monolayer MoS₂", "series": ["the O vacancy in a stack of amorphous Al₂O₃ on monolayer MoS₂, by its depth at interface 1, monolayer MoS₂ under amorphous Al₂O₃"], "model": "The clean cell has 210 atoms and is 12.7 × 11.0 Å in the plane. It repeats 6 Å of monolayer MoS₂ and 13 Å of amorphous Al₂O₃, with no vacuum. The periodic stack alternates unstrained monolayer MoS₂ with amorphous Al₂O₃, whose outermost O atoms are 11 Å apart, across van der Waals gaps. The oxide's faces have 2.9 hydroxyl groups per nm². The oxide was melted and quenched alone, between flat walls, on the learned potential NEP89, and then annealed on the learned potential PET-MAD, while a restraint kept the film from polarising along the normal. This one was chosen from 8 that r²SCAN+rVV10 relaxed, by their energies, gaps, built-in fields and odd coordinations. r²SCAN+rVV10 aged it by keeping whichever of 168 local disturbances lowered it, and relaxed its atoms and its period. It is one model of many possible local structures. The disorder of so small a cell leaves a built-in field of about 0.4 V/nm in the film, in HSE06, which shifts its levels with depth.", "method": "Plane-wave PAW DFT in our DFT code, with waves that fade out about a cutoff of 510 eV and end at 561, the one k-point (¼, ¼, ¼) and 0.01 eV of Gaussian smearing. The meta-GGA r²SCAN and the screened hybrid HSE06 each relaxed all the atoms, at a fixed lattice. In this stack r²SCAN has rVV10 and HSE06 has D3(BJ), and the others have no dispersion. In the model that corrects for periodic images, the sheet has its bulk crystal's permittivities over one layer's spacing, and a further 0.6 Å of vacuum, with smoothed edges, parts it from the insulator on each side. That width was fitted to the far atoms' potentials in 58 charged states of such stacks with glasses, and in five with h-BN. The learned potential PET-MAD, which knows no charge, relaxed 52 starts near this site and proposed 22 forms. Rough neutral single points, and then the relaxed states' orbitals, suggested which charges could be stable with the Fermi level between about -0.7 and 3.7 eV on HSE06's scale below. No charge past ±4 was tried, nor past ±2 in a cell that differs from the clean one only by an O atom or an added H. r²SCAN relaxed the likeliest forms, and some that were built by rule, with the charge +2, +1 or 0. In each charge that it held, it also relaxed any new form among the lowest two that another learned potential found from those forms and 32 or more distortions. That search had two rounds, whose starts and forms are counted together, repeats included. The second had more and other distortions, and handed up to twice as many forms to r²SCAN. HSE06 relaxed the lowest of them and further starts, with the charge +2, +1 or 0. Each charge's lowest state was then solved again, in every functional, with a free spin and a search for lower electronic states. A charge counts only if it stays at the defect. Its periodic images are removed by this study's own solution of Komsa and Pasquarello's model, with a Gaussian charge and a fitted dipole between layers of calculated permittivity, lined up at the far atoms. As a check, HSE06 relaxed each state again in a cell of twice the area, without that search. A layer's band edges are calculated apart, in the same functional on a k-mesh, and lined up by the potential at its inner atoms. They are the bulk material's, and lack a thin layer's confinement, though a monolayer's are those of the lone sheet. A crystal's have r²SCAN's shift from spin–orbit coupling, which nothing else has, and a glass's lie in the tails of its bands. No energy has vibrations or temperature.", "known_errors": "Against 10 measured levels of dangling bonds at Si and SiC under SiO₂, HSE06 was 0.58 eV off on average (28% of the gap). That failed our check, as it did no better between like cases than predicting no change. On Si its +1/0 levels were on average 0.31 eV too low (28%), and its 0/−1 levels 0.13 eV too high (12%). On SiC those of a C adatom over a second-layer C, which may not be the measured centre, were 2.01 eV too high (62%). Against 46 measured levels of main-group defects in bulk crystals, placed in the middle of such stacks' channels, HSE06 gave a value for 43, and was 0.13 eV off on average (7% of the gap). That missed our marks, but beat predicting no change between like cases. Against 24 measured levels of transition metals placed likewise, HSE06 was 0.18 eV off on average (13% of the gap). That passed our check. Against 9 measured levels in insulators, which are less surely assigned, HSE06 gave a value for 7, and was 0.54 eV off on average (8% of the insulator's calculated gap), mostly too low. That missed our marks, but beat predicting no change between like cases. Against 36 measured valence offsets at insulators, HSE06 was 0.73 eV off on average (36% of their size), mostly too low. That missed our marks, but beat predicting no change between like cases. HSE06's isotropic hyperfine couplings were a median of 22% from 9 measured ones. That missed our marks, but beat predicting no change between like cases. This stack's HSE06 barrier for holes from MoS₂ into amorphous Al₂O₃, as a mean over its interfaces, is 2.48 eV (75%) under one laboratory's measurement, which was probably on sapphire. A 4×4 k-mesh moved r²SCAN's formation energies of seven defects by up to 0.03 eV (about 1%) in a stack on Si that is 12 Å wide, and a Si vacancy's by 0.18 eV (about 5%) in one of 11 Å. The search for forms had one round unless the method says two, and it can miss a lower one, above all in a glass. After one round, a harder search put some charge over 0.1 eV lower in r²SCAN in 18 of 70 random defects, by 0.55 eV on average (19% of those formation energies) and up to 1.3. After two, a third round did so in 8 of 50 others, by 0.47 eV on average (23% of those formation energies) and up to 1.0. A state with fewer than two unpaired electrons had our DFT code's light search for lower electronic states, and its standard one lowered none of 180 such states. In 139 defects, VASP's r²SCAN levels on the same structures differed by 0.02 eV on average (0.8% of the first layer's HSE06 gap).", "notes": ["In HSE06's charge +2 the whole sheet has slid along the film, as only so small a cell allows. That is in its energy.", "A cell of twice the area moves HSE06's energy of charge +1 by -0.15 eV, so the values aren't converged to better than that.", "In a cell of twice the area, charge +1 and 0 relaxed to other bonds, which is part of its change there.", "In HSE06's charge +2 the atoms that have moved or rebonded reach nearly or right across the cell, so that form may need its own periodic images. A cell of twice the area gave no check of it.", "No vacancy was annealed. An ionic glass can close up around an ionised one, so charge +2 may reach lower forms, which would raise its levels. In two bulk cells of amorphous IGZO, anneals gained 0.5 to 0.9 eV, though much of that may have been the glass's own ageing.", "The defect may have further levels in its own layer's wider gap, since a charge whose orbital lies in the bands of monolayer MoS₂ can't be kept on it here.", "At a level outside the gap of monolayer MoS₂, one of the two charges would in time give its carrier to those bands. It stays at the defect here, since this thin cell's gap is wider or its own atoms hold it."], "conventions": "Edges, levels and orbitals count from each functional's own valence edge of monolayer MoS₂, where that layer comes nearest to the defect. A formation energy has the Fermi level there, and exchanges atoms with O₂ molecules. Atoms keep their numbers in the clean stack. The near atoms' places count from the defect's centre, with z across the layers. Each is at its periodic image nearest that, so a bond may cross the cell's edge. An IAO charge is an atom's charge in our DFT code's intrinsic atomic orbitals. A distortion leaves out any shift of the whole sheet against the film.", "the_site_in_the_clean_stack_in_HSE06": {"atoms": [{"atom": "O131", "bonds_angstrom": ["Al 1.791", "Al 1.804", "Al 1.830"], "bond_angles_degrees": [114.8, 120.9, 123.8], "iao_charge": -0.9}], "distances_between_its_neighbours_angstrom": [3.05, 3.13, 3.21]}, "band_edges_eV": {"HSE06": {"monolayer MoS₂": {"valence": 0.0, "conduction": 2.12}, "amorphous Al₂O₃": {"valence": -0.74, "conduction": 4.7}}, "HISS": {"monolayer MoS₂": {"valence": 0.0, "conduction": 2.14}, "amorphous Al₂O₃": {"valence": -1.26, "conduction": 5.25}}, "TASK": {"monolayer MoS₂": {"valence": 0.0, "conduction": 1.76}, "amorphous Al₂O₃": {"valence": -0.22, "conduction": 5.9}}, "r²SCAN": {"monolayer MoS₂": {"valence": 0.0, "conduction": 1.73}, "amorphous Al₂O₃": {"valence": -0.23, "conduction": 4.07}}}, "lowest held charges as the Fermi level rises through the gap of monolayer MoS₂": {"HSE06": ["+2"], "HISS": ["+2"], "TASK": ["+2"], "r²SCAN": ["+2"]}, "charge_transition_levels": [{"charges": "+2/+1", "eV": {"HSE06": 2.86, "HISS": 3.05, "TASK": 2.66, "r²SCAN": 2.47}, "against monolayer MoS₂": {"over the conduction edge": ["HSE06", "HISS", "TASK", "r²SCAN"]}, "in_HSE06": {"both_charges_can_be_the_lowest": false, "note": "The two charges differ in their bonds, so the distortion and any relaxation energy include that rebonding, which may have a barrier.", "from the edges of monolayer MoS₂, eV": {"over_valence": 2.86, "under_conduction": -0.74}, "from the edges of amorphous Al₂O₃, eV": {"over_valence": 3.6, "under_conduction": 1.84}, "at the fixed atoms of charge +1": {"vertical_level_eV": 0.24, "relaxation_energy_eV": 2.62}}}, {"charges": "+2/0", "eV": {"HSE06": 2.64, "HISS": 2.87, "TASK": 2.61, "r²SCAN": 2.33}, "against monolayer MoS₂": {"over the conduction edge": ["HSE06", "HISS", "TASK", "r²SCAN"]}, "in_HSE06": {"both_charges_can_be_the_lowest": true, "note": "The two charges differ in their bonds, so the distortion and any relaxation energy include that rebonding, which may have a barrier.", "from the edges of monolayer MoS₂, eV": {"over_valence": 2.64, "under_conduction": -0.52}, "from the edges of amorphous Al₂O₃, eV": {"over_valence": 3.37, "under_conduction": 2.07}}}, {"charges": "+1/0", "eV": {"HSE06": 2.41, "HISS": 2.69, "TASK": 2.56, "r²SCAN": 2.2}, "against monolayer MoS₂": {"over the conduction edge": ["HSE06", "HISS", "TASK", "r²SCAN"]}, "in_HSE06": {"both_charges_can_be_the_lowest": false, "mass_weighted_distortion_angstrom_root_u": 6.0, "note": "The two charges differ in their bonds, so the distortion and any relaxation energy include that rebonding, which may have a barrier.", "from the edges of monolayer MoS₂, eV": {"over_valence": 2.41, "under_conduction": -0.29}, "from the edges of amorphous Al₂O₃, eV": {"over_valence": 3.15, "under_conduction": 2.29}, "at the fixed atoms of charge 0": {"vertical_level_eV": 0.91, "relaxation_energy_eV": 1.51}, "eV in a cell of twice the area": 2.44}}], "U = E(q+1) + E(q−1) − 2E(q), in eV, by q": {"+1": {"HSE06": -0.45, "HISS": -0.36, "TASK": -0.1, "r²SCAN": -0.27}}, "charge_states": [{"charge": "+2", "formation_energy_eV": {"HSE06": 1.52, "HISS": 1.34, "r²SCAN": 2.38}, "in_HSE06": {"net_spin_moment_mu_B": 0, "atoms": [{"atom": "Al91", "bonds_angstrom": {"O167": 1.719, "O109": 1.726, "O202": 1.774}, "bond_angles_degrees": [110.4, 117.6, 119.0], "iao_charge": 1.36, "iao_charge_in_the_clean_stack": 1.36}, {"atom": "Al65", "bonds_angstrom": {"O150": 1.743, "O177": 1.756, "O111": 1.851, "O175": 1.898, "O159": 2.095}, "iao_charge": 1.36, "iao_charge_in_the_clean_stack": 1.38}, {"atom": "Al77", "bonds_angstrom": {"O173": 1.71, "O178": 1.742, "O125": 1.814, "O198": 1.909}, "bond_angles_degrees": [89.8, 92.6, 98.3, 99.9, 142.0, 147.3], "iao_charge": 1.35, "iao_charge_in_the_clean_stack": 1.31}, {"atom": "Al67", "bonds_angstrom": {"O175": 1.771, "O128": 1.798, "O171": 1.813, "O198": 1.886}, "bond_angles_degrees": [86.3, 94.8, 104.2, 108.4, 121.3, 131.6], "iao_charge": 1.39, "iao_charge_in_the_clean_stack": 1.35}, {"atom": "O113", "bonds_angstrom": {"Al58": 1.809, "Al72": 1.814, "Al104": 1.824}, "bond_angles_degrees": [110.2, 121.4, 121.9], "iao_charge": -0.88, "iao_charge_in_the_clean_stack": -0.87}, {"atom": "Al104", "bonds_angstrom": {"O186": 1.748, "O113": 1.824, "O165": 1.844, "O155": 1.873, "O153": 1.902}, "iao_charge": 1.3, "iao_charge_in_the_clean_stack": 1.26}, {"atom": "O173", "bonds_angstrom": {"Al71": 1.692, "Al77": 1.71}, "bond_angles_degrees": [135.9], "iao_charge": -0.92, "iao_charge_in_the_clean_stack": -0.88}], "distances_across_the_defect_angstrom": {"Al91–Al77": 3.97, "Al65–Al77": 4.37, "Al91–Al65": 4.56}, "new_bonds_angstrom": {"Al65–O111": 1.85, "Al65–O159": 2.09}, "broken_bonds_angstrom": {"Al67–O113": 2.45, "Al104–O173": 3.12}, "largest_move_of_a_host_atom_angstrom": {"within 5 Å": 0.95, "beyond": 0.95}, "included_correction_for_periodic_images_eV": 0.42, "near_atoms_angstrom": {"O173": [1.19, -0.58, 1.02], "Al77": [0.17, -1.87, 0.57], "O177": [0.81, 2.38, 0.29], "O178": [-1.24, -2.24, -0.39], "Al91": [0.29, 0.35, -2.71], "Al65": [-0.64, 2.37, 1.27], "O109": [0.05, -1.34, -2.47], "O198": [-0.95, -1.64, 2.1], "O167": [-0.99, 1.44, -2.35], "O175": [0.0, 1.34, 2.73], "O202": [1.85, 1.04, -2.21], "Al71": [2.86, -0.33, 1.13], "O125": [1.36, -2.92, -0.3], "Al70": [1.66, 2.53, -1.24], "Al67": [-0.61, -0.22, 3.3], "Al102": [-1.68, -2.05, -2.09], "O150": [-2.3, 2.05, 1.69], "O159": [-1.59, 3.45, -0.26], "O128": [-2.4, -0.1, 3.48], "O111": [-0.23, 4.08, 1.86], "O113": [0.63, -2.27, 3.82], "O153": [3.63, -1.72, 2.02], "Al72": [-0.66, -3.32, 3.1], "Al104": [2.37, -2.39, 3.28], "O155": [2.1, -3.83, 2.11], "O165": [2.7, -0.83, 4.21], "O171": [-0.27, -0.21, 5.08], "Al58": [0.55, -1.71, 5.54], "O186": [3.19, -3.52, 4.32]}}}, {"charge": "+1", "formation_energy_eV": {"HSE06": 4.38, "HISS": 4.39, "r²SCAN": 4.85}, "in_HSE06": {"net_spin_moment_mu_B": 1, "atoms": [{"atom": "Al91", "bonds_angstrom": {"O167": 1.749, "O109": 1.751, "O202": 1.808}, "bond_angles_degrees": [109.4, 117.8, 119.7], "iao_charge": 1.14, "iao_charge_in_the_clean_stack": 1.36}, {"atom": "Al65", "bonds_angstrom": {"O150": 1.744, "O177": 1.758, "O175": 1.87, "O111": 1.874, "O159": 2.072}, "iao_charge": 1.33, "iao_charge_in_the_clean_stack": 1.38}, {"atom": "Al77", "bonds_angstrom": {"O178": 1.788, "O173": 1.822, "O125": 1.836, "O198": 1.899}, "bond_angles_degrees": [83.5, 86.7, 95.2, 96.0, 143.3, 168.7], "iao_charge": 1.15, "iao_charge_in_the_clean_stack": 1.31}], "distances_across_the_defect_angstrom": {"Al91–Al77": 3.08, "Al91–Al65": 3.89, "Al65–Al77": 4.25}, "new_bonds_angstrom": {"Al58–O141": 2.13, "Al65–O111": 1.87, "Al65–O159": 2.07}, "largest_move_of_a_host_atom_angstrom": {"within 5 Å": 0.88, "beyond": 0.53}, "hirshfeld_spins": {"Al91": 0.33, "Al77": 0.24, "O109": 0.07}, "hyperfine_couplings_MHz": [{"atom": "Al91", "isotope": "Al-27", "isotropic": 396.3, "principal_values": [371.4, 372.0, 445.4]}, {"atom": "Al77", "isotope": "Al-27", "isotropic": 180.7, "principal_values": [165.3, 165.8, 210.9]}, {"atom": "O109", "isotope": "O-17", "isotropic": -40.3, "principal_values": [-62.8, -29.2, -28.8]}, {"atom": "O173", "isotope": "O-17", "isotropic": -33.8, "principal_values": [-46.1, -27.8, -27.5]}], "localised_orbitals": [{"eV": 0.99, "spin": "up", "filling": 1.0, "share_on_the_near_atoms": 0.93, "largest_shares": {"Al91": 0.33, "Al77": 0.22, "O109": 0.08, "O173": 0.06}}], "included_correction_for_periodic_images_eV": 0.12, "near_atoms_angstrom": {"Al91": [0.37, 0.07, -1.82], "Al77": [0.34, -1.9, 0.55], "O177": [1.01, 2.24, 0.35], "O173": [1.53, -1.13, 1.7], "O167": [-0.89, 1.25, -2.07], "Al65": [-0.46, 2.21, 1.31], "O178": [-1.07, -2.47, -0.39], "O198": [-0.83, -1.81, 2.05], "O109": [0.18, -1.55, -2.48], "O202": [1.98, 0.86, -1.99], "O175": [0.21, 1.16, 2.7], "Al70": [1.87, 2.42, -1.16], "Al67": [-0.27, -0.49, 3.3], "O125": [1.56, -2.97, -0.3], "O150": [-2.12, 1.93, 1.77], "Al71": [3.09, -0.53, 1.27], "Al102": [-1.51, -2.25, -2.09], "O159": [-1.41, 3.32, -0.16], "O111": [0.01, 3.93, 1.89]}}, "change of HSE06's formation energy in a cell of twice the area, eV": -0.15}, {"charge": "0", "formation_energy_eV": {"HSE06": 6.79, "HISS": 7.08, "r²SCAN": 7.05}, "in_HSE06": {"net_spin_moment_mu_B": 0, "atoms": [{"atom": "Al91", "bonds_angstrom": {"O167": 1.81, "O109": 1.831, "O202": 1.865, "Al77": 2.646}, "bond_angles_degrees": [83.8, 105.2, 107.3, 110.8, 118.0, 127.8], "iao_charge": 0.91, "iao_charge_in_the_clean_stack": 1.36}, {"atom": "Al65", "bonds_angstrom": {"O150": 1.751, "O177": 1.755, "O175": 1.868, "O111": 1.904, "O159": 2.068}, "iao_charge": 1.32, "iao_charge_in_the_clean_stack": 1.38}, {"atom": "Al77", "bonds_angstrom": {"O178": 1.842, "O173": 1.878, "O125": 1.903, "O198": 1.979, "Al91": 2.646}, "iao_charge": 0.91, "iao_charge_in_the_clean_stack": 1.31}, {"atom": "Al108", "bonds_angstrom": {"O178": 1.73, "O183": 1.786, "O184": 1.818, "O137": 1.854, "O116": 1.95}, "iao_charge": 1.29, "iao_charge_in_the_clean_stack": 1.26}, {"atom": "O135", "bonds_angstrom": {"Al61": 1.777, "Al87": 1.793, "Al99": 2.087}, "bond_angles_degrees": [94.6, 102.8, 145.6], "iao_charge": -0.91, "iao_charge_in_the_clean_stack": -0.92}], "distances_across_the_defect_angstrom": {"Al91–Al77": 2.65, "Al91–Al65": 3.65, "Al65–Al77": 3.99}, "new_bonds_angstrom": {"Al58–O141": 2.15, "Al65–O111": 1.9, "Al65–O159": 2.07, "Al77–Al91": 2.65, "Al99–O135": 2.09}, "broken_bonds_angstrom": {"Al108–O135": 2.48}, "largest_move_of_a_host_atom_angstrom": {"within 5 Å": 0.87, "beyond": 0.54}, "localised_orbitals": [{"eV": 1.57, "spin": "both", "filling": 1.0, "share_on_the_near_atoms": 0.93, "largest_shares": {"Al91": 0.32, "Al77": 0.27, "O109": 0.06}}], "included_correction_for_periodic_images_eV": 0.0, "near_atoms_angstrom": {"Al91": [0.37, 0.08, -1.57], "Al77": [0.37, -1.61, 0.47], "O177": [0.96, 2.32, 0.31], "O167": [-0.92, 1.27, -2.03], "Al65": [-0.5, 2.2, 1.27], "O178": [-0.99, -2.4, -0.48], "O173": [1.54, -1.12, 1.85], "O198": [-0.83, -1.77, 2.03], "O175": [0.19, 1.18, 2.68], "O109": [0.25, -1.44, -2.58], "O202": [1.98, 0.92, -2.01], "O125": [1.6, -2.85, -0.29], "Al70": [1.83, 2.47, -1.21], "Al67": [-0.23, -0.48, 3.27], "Al102": [-1.34, -2.12, -2.19], "Al71": [3.07, -0.53, 1.28], "O150": [-2.16, 1.92, 1.76], "O159": [-1.47, 3.34, -0.16], "Al108": [-2.01, -3.68, 0.1], "O111": [-0.03, 3.95, 1.87], "O184": [-3.12, -2.89, 1.3], "O116": [-1.11, -4.54, 1.6], "O137": [-3.26, -3.52, -1.26], "O183": [-1.46, -5.14, -0.78], "Al99": [-4.58, -3.17, 0.18], "Al61": [-3.02, -4.56, 2.37], "O135": [-3.93, -5.01, 0.91], "Al87": [-5.33, 5.06, 0.27]}}, "change of HSE06's formation energy in a cell of twice the area, eV": -0.12, "higher_forms_without_the_electronic_search": {"HSE06": [{"eV_higher": 0.14, "net_spin_moment_mu_B": 0}], "r²SCAN": [{"eV_higher": 0.07, "net_spin_moment_mu_B": 0}]}}], "to_add_to_HSE06's_formation_energies_eV": {"with O from amorphous Al₂O₃ that is in equilibrium with the element Al": -5.04}, "agreement_of_the_functionals": {"formation_energies_of_one_sign": "3 of 3"}, "run_times": ["r²SCAN relaxation in our DFT code, 18 runs (209 to 210 atoms): 71 to 880 s each on 16 vCPUs (AMD EPYC, AMD EPYC 9755, AMD EPYC 9R45, Intel Xeon, Intel Xeon 6975P-C).", "search of the defect's forms with the learned potential PET-MAD, 2 runs (209 atoms): 251 to 297 s each on 16 vCPUs (AMD EPYC, Intel Xeon).", "r²SCAN single point with a search for lower states in our DFT code, 4 runs (209 to 210 atoms): 210 to 399 s each on 16 vCPUs (AMD EPYC, Intel Xeon).", "r²SCAN rough single points on the proposed forms in our DFT code, 6 runs (209 atoms): 57 to 144 s each on 16 vCPUs (AMD EPYC, Intel Xeon).", "relaxations with a learned potential, and not DFT, 6 runs (209 atoms): 7 to 14 s each on one shared H100.", "HSE06 relaxation in our DFT code, 5 runs (209 to 210 atoms): 469 to 1,733 s each on 16 vCPUs (AMD EPYC, Intel Xeon).", "HSE06 single point with a search for lower states in our DFT code (210 atoms): 40 s on one H200.", "HSE06 single point with a search for lower states in our DFT code, 5 runs (209 atoms): 1,140 to 1,438 s each on 16 vCPUs (AMD EPYC, Intel Xeon).", "HISS single point with a search for lower states in our DFT code, 3 runs (209 atoms): 1,439 to 2,948 s each on 16 vCPUs (AMD EPYC, Intel Xeon).", "HISS single point with a search for lower states in our DFT code (210 atoms): 93 s on one H200.", "TASK single point with a search for lower states in our DFT code, 4 runs (209 to 210 atoms): 286 to 1,600 s each on 16 vCPUs (AMD EPYC, Intel Xeon).", "HSE06 relaxation in our DFT code (420 atoms): 94 s on one H200.", "HSE06 relaxation in our DFT code, 3 runs (419 atoms): 1,101 to 4,570 s each on 32 vCPUs (AMD EPYC, Intel Xeon)."]}